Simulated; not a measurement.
{"material": "amorphous SiO₂/largely crystalline HfO₂ with an oxide layer of 75% Sr and 25% Pr", "family": "dipole layers between amorphous silica and largely crystalline hafnia", "design": {"dopant": "Sr", "codopant": "Pr", "share": 25}, "added_cations_1e14_per_cm2": {"Pr": 1.81, "Sr": 5.44}, "method": "Learned potentials made this structure. NEP89 quenched the two films, and PET-MAD relaxed them, and then, with every mass set to 25 u, melted the middle of the stack at 5000 K, held it at 3200 K for 4.5 ps, cooled it to 1400 K in 9 ps and then to 100 K, and relaxed it. r²SCAN in our DFT code at 500 eV (PAW, Γ point, dipole correction) then relaxed it for up to 12 steps, towards 0.12 eV/Å. Atoms tagged 0 stayed where the potentials put them, and those tagged 2 moved as one body. The undoped stacks' and crystalline oxides' values were calculated beforehand in our DFT code, with the same PAW files. A threshold shift is the vacuum step of a blank, which is the same stack with a layer of HfO₂, less this stack's. The learned potential is poor for open 4f shells, so it melted La in place of Pr, and only the DFT relaxation tells the two apart. There Pr is trivalent, with its 4f electrons held in the core, so their levels are left out of the gap.", "check_against_measurements": "This method missed its check: for six elements, differences between mean shifts were 0.32 V off, where 0.25 was allowed and predicting no change gives 0.44. That supports a large change's direction, and not its size. The other quantities are unchecked. No measured shift was compared for Pr. Measured with Sr alone, in other stacks: the most negative of five caps of unknown dose (Kirsch et al., Applied Physics Letters, 2008), whose shifts were 0.25 to 0.6 V in size (Sivasubramani et al., VLSI Symposium 2007).", "limits": "There is no silicon channel, gate metal or fixed charge, and the layer was put at the interface by hand. The potentials have no explicit long-range electrostatics. PET-MAD's energies favour large dipoles more than r²SCAN's do, so it probably exaggerates differences between layers. The slab's free faces can set its gap. The melt's height is fixed by an assumed volume for each oxide, which the added thickness mostly repeats.", "note": "This is one small glass. Its step scatters from glass to glass by 0.6 to 1.2 V, depending on the layer, so only the mean of many is a prediction. A state's shares are as our DFT code divides it among the atoms, and another division would give other shares.", "caution": "Some of these results are doubtful; see the notes after them.", "zero_of_the_shifts": "The blank only adds HfO₂ to HfO₂, which should shift nothing, yet its vacuum step lies 0.26 ± 0.05 V from that of the stack with no layer, for an unknown cause. So the zero of these shifts is unsure by about that much, and those from the blank were mostly more negative than the measured ones.", "threshold_shift_of_all_cells_V": {"mean": -0.888, "standard_error": 0.077, "cells": 127, "mean_from_the_stack_with_no_layer": -0.621}, "r2SCAN": {"vacuum_step_hafnia_less_silica_eV": 0.371, "slab_gap_eV": 3.508, "highest_filled_state_shares": {"O": 0.92, "Si": 0.0, "Hf": 0.01, "Pr": 0.05, "Sr": 0.01}, "lowest_empty_state_shares": {"O": 0.71, "Si": 0.23, "Hf": 0.0, "Pr": 0.0, "Sr": 0.05}, "threshold_shift_V": -1.387, "largest_force_left_eV_per_angstrom": 0.055, "dopants": {"Pr": {"effective_coordination_number": 5.68, "oxygen_bond_angstrom": 2.422, "share_of_its_oxygens_on_Si": 0.18, "share_of_its_oxygens_on_Hf": 0.73}, "Sr": {"effective_coordination_number": 4.7, "oxygen_bond_angstrom": 2.49, "share_of_its_oxygens_on_Si": 0.52, "share_of_its_oxygens_on_Hf": 0.48}}, "Si_O_Si_bridges": 44, "oxygens_on_one_Si": 8, "O_O_bonds": 0}, "structure_from_the_learned_potentials": {"cell_angstrom": [10.5, 10.5, 29.0], "elements": "O Si O O O Si Si Si Si O O Si O O O O Si O O O O O O Si O Si O O O O O Si O O O O Si O O Si O O Si O Si Si O O O Si Si Si Si O Si Si O Si O O O Si Si O O O O O O O O O O Hf O O O Hf Hf Hf O O O Hf O O O O Hf Hf Hf Hf O Hf Hf O O O O O Hf Hf O O O Hf Hf Hf O O O O O O O Hf O O O O O O O Hf O O Hf Hf Hf O O Hf O O O O Hf O O O O O O Hf O O Pr Pr Sr Sr Sr O O O O O Sr O Sr O Sr", "tags": "10011101111111000001100011010111011110101011100001010001110100000111000122221112212121111111212211222121222122221112111221121212211122112211221211111111111111111", "positions_angstrom": [[4.275, 9.655, 11.802], [4.524, 10.298, 5.73], [1.972, 4.996, 6.276], [3.339, 0.201, 9.584], [1.702, 3.691, 10.148], [4.049, 3.234, 12.303], [3.104, 3.962, 6.846], [1.675, 4.512, 13.878], [5.663, 9.292, 10.977], [0.696, 8.648, 10.162], [8.546, 6.042, 12.775], [0.889, 9.203, 11.672], [6.154, 0.285, 10.404], [7.473, 2.545, 9.974], [4.598, 0.019, 7.368], [3.506, 0.895, 5.067], [0.924, 6.164, 6.741], [7.426, 4.479, 6.123], [9.435, 8.549, 8.44], [10.185, 1.683, 12.756], [6.591, 8.367, 11.814], [1.912, 10.171, 6.672], [0.801, 6.593, 8.31], [9.848, 1.529, 6.074], [1.722, 8.067, 12.42], [8.909, 5.474, 11.354], [3.828, 8.836, 5.506], [8.684, 0.132, 14.569], [4.62, 3.964, 6.179], [7.973, 0.787, 12.064], [1.287, 5.601, 12.7], [10.397, 7.521, 9.307], [3.237, 8.404, 8.024], [5.394, 3.436, 13.154], [2.677, 6.204, 10.528], [2.753, 3.48, 13.273], [3.339, 0.319, 11.213], [7.57, 10.186, 7.323], [9.604, 3.958, 11.586], [2.565, 8.672, 6.55], [10.032, 9.606, 12.439], [9.697, 3.078, 6.481], [7.545, 1.021, 10.548], [3.728, 6.568, 13.035], [2.44, 6.617, 12.106], [2.15, 1.126, 5.95], [9.974, 0.565, 7.387], [9.91, 5.659, 6.357], [6.497, 2.114, 6.71], [2.92, 4.658, 9.928], [7.138, 0.727, 6.14], [9.183, 0.367, 13.097], [8.919, 4.444, 6.829], [8.658, 4.427, 8.447], [4.135, 9.626, 8.653], [7.348, 4.05, 9.352], [5.192, 8.744, 9.5], [9.59, 3.186, 13.064], [6.092, 4.233, 8.325], [1.749, 0.102, 11.564], [2.488, 2.455, 6.846], [8.942, 10.105, 8.205], [6.124, 3.7, 6.782], [1.508, 7.546, 6.067], [8.492, 1.073, 5.295], [7.448, 5.093, 10.589], [8.766, 0.346, 9.647], [9.677, 6.488, 10.331], [3.309, 4.565, 8.311], [6.03, 0.002, 5.194], [0.724, 1.404, 5.217], [4.169, 4.202, 10.968], [3.639, 2.846, 22.115], [5.389, 3.963, 22.397], [0.142, 5.373, 21.915], [5.383, 5.334, 23.866], [6.802, 9.725, 18.088], [7.238, 0.233, 19.748], [6.976, 5.436, 19.798], [7.142, 1.38, 23.506], [7.14, 0.123, 21.924], [5.585, 7.655, 16.649], [1.888, 0.083, 23.878], [6.596, 3.638, 14.838], [7.137, 8.097, 22.107], [1.939, 6.647, 20.115], [0.331, 4.152, 18.209], [5.323, 6.716, 20.065], [5.345, 8.16, 18.614], [3.655, 0.348, 19.749], [0.243, 5.411, 19.745], [1.965, 2.947, 18.354], [3.628, 5.374, 21.915], [5.276, 2.962, 18.214], [8.893, 3.961, 22.399], [8.886, 5.336, 23.866], [1.938, 9.455, 20.297], [5.348, 4.137, 20.222], [8.895, 0.084, 23.876], [5.39, 0.084, 23.879], [5.387, 9.214, 22.406], [3.615, 5.551, 19.777], [3.636, 0.122, 21.922], [3.624, 9.478, 18.302], [0.142, 2.846, 22.117], [3.633, 6.625, 23.5], [1.89, 3.964, 22.403], [0.09, 0.303, 19.807], [0.141, 0.124, 21.918], [0.136, 8.098, 22.11], [5.393, 2.526, 23.926], [1.882, 7.777, 23.93], [8.902, 1.291, 19.095], [0.008, 7.017, 18.589], [5.364, 9.514, 20.279], [3.641, 1.377, 23.506], [8.846, 4.669, 20.216], [6.647, 4.513, 18.019], [8.909, 9.499, 20.277], [1.892, 2.526, 23.933], [5.387, 7.774, 23.928], [1.756, 8.184, 16.532], [5.646, 1.517, 19.588], [7.134, 6.627, 23.495], [0.164, 3.843, 14.097], [7.132, 5.372, 21.911], [7.036, 6.17, 16.564], [8.888, 9.214, 22.402], [0.142, 1.375, 23.506], [1.137, 1.969, 16.859], [3.648, 1.61, 18.024], [1.796, 8.077, 18.619], [7.144, 2.847, 22.112], [8.883, 7.776, 23.927], [0.573, 9.827, 18.184], [1.951, 4.146, 20.247], [1.885, 9.214, 22.403], [3.635, 8.097, 22.116], [4.006, 9.492, 15.204], [1.774, 1.488, 19.781], [1.886, 5.334, 23.877], [8.891, 2.527, 23.933], [8.178, 4.646, 15.782], [0.136, 6.628, 23.5], [6.074, 2.453, 16.352], [3.636, 4.19, 18.16], [3.561, 7.118, 15.517], [2.428, 10.484, 16.336], [5.994, 6.149, 12.441], [9.345, 2.749, 16.936], [0.351, 1.983, 10.259], [8.155, 3.032, 13.711], [1.961, 5.299, 15.217], [3.579, 6.952, 18.225], [8.211, 7.528, 15.791], [7.316, 6.986, 18.523], [9.026, 8.642, 17.732], [3.812, 1.736, 11.743], [9.961, 6.367, 14.731], [5.752, 5.441, 15.098], [6.447, 9.681, 15.436]]}, "structure_after_r2SCAN": {"cell_angstrom": [10.5, 10.5, 29.0], "elements": "O Si O O O Si Si Si Si O O Si O O O O Si O O O O O O Si O Si O O O O O Si O O O O Si O O Si O O Si O Si Si O O O Si Si Si Si O Si Si O Si O O O Si Si O O O O O O O O O O Hf O O O Hf Hf Hf O O O Hf O O O O Hf Hf Hf Hf O Hf Hf O O O O O Hf Hf O O O Hf Hf Hf O O O O O O O Hf O O O O O O O Hf O O Hf Hf Hf O O Hf O O O O Hf O O O O O O Hf O O Pr Pr Sr Sr Sr O O O O O Sr O Sr O Sr", "tags": "10011101111111000001100011010111011110101011100001010001110100000111000122221112212121111111212211222121222122221112111221121212211122112211221211111111111111111", "positions_angstrom": [[4.336, 9.711, 11.761], [4.524, 10.298, 5.73], [1.972, 4.996, 6.276], [3.344, 0.21, 9.576], [1.649, 3.76, 10.085], [4.123, 3.308, 12.264], [3.104, 3.962, 6.846], [1.809, 4.626, 13.842], [5.722, 9.39, 10.935], [0.728, 8.714, 10.116], [8.592, 6.092, 12.733], [0.899, 9.252, 11.639], [6.174, 0.389, 10.376], [7.52, 2.591, 9.975], [4.598, 0.019, 7.368], [3.506, 0.895, 5.067], [0.924, 6.164, 6.741], [7.426, 4.479, 6.123], [9.435, 8.549, 8.44], [10.294, 1.776, 12.686], [6.723, 8.536, 11.752], [1.912, 10.171, 6.672], [0.801, 6.593, 8.31], [9.848, 1.529, 6.074], [1.636, 8.055, 12.392], [8.942, 5.512, 11.323], [3.828, 8.836, 5.506], [8.865, 0.319, 14.578], [4.62, 3.964, 6.179], [8.026, 0.873, 12.07], [1.448, 5.553, 12.53], [10.426, 7.552, 9.3], [3.237, 8.404, 8.024], [5.547, 3.527, 12.962], [2.662, 6.302, 10.383], [2.918, 3.544, 13.352], [3.377, 0.368, 11.21], [7.57, 10.186, 7.323], [9.647, 4.011, 11.531], [2.565, 8.672, 6.55], [10.051, 9.7, 12.387], [9.697, 3.078, 6.481], [7.586, 1.076, 10.551], [3.807, 6.793, 12.812], [2.476, 6.684, 11.97], [2.15, 1.126, 5.95], [9.974, 0.565, 7.387], [9.91, 5.659, 6.357], [6.497, 2.114, 6.71], [2.879, 4.718, 9.897], [7.138, 0.727, 6.14], [9.277, 0.489, 13.076], [8.919, 4.444, 6.829], [8.658, 4.427, 8.447], [4.135, 9.626, 8.653], [7.352, 4.078, 9.352], [5.24, 8.794, 9.479], [9.713, 3.288, 13.024], [6.092, 4.233, 8.325], [1.799, 0.123, 11.578], [2.488, 2.455, 6.846], [8.942, 10.105, 8.205], [6.124, 3.7, 6.782], [1.508, 7.546, 6.067], [8.492, 1.073, 5.295], [7.472, 5.152, 10.553], [8.777, 0.365, 9.638], [9.707, 6.535, 10.317], [3.309, 4.565, 8.311], [6.03, 0.002, 5.194], [0.724, 1.404, 5.217], [4.108, 4.282, 10.938], [3.666, 3.391, 21.649], [5.416, 4.508, 21.93], [0.169, 5.918, 21.448], [5.409, 5.879, 23.399], [6.817, 10.242, 17.622], [7.275, 0.735, 19.292], [7.009, 5.983, 19.35], [7.169, 1.925, 23.04], [7.167, 0.668, 21.458], [5.633, 8.145, 16.171], [1.915, 0.629, 23.412], [6.72, 3.982, 14.639], [7.163, 8.642, 21.641], [1.948, 7.175, 19.64], [0.349, 4.652, 17.738], [5.335, 7.24, 19.605], [5.377, 8.671, 18.16], [3.676, 0.856, 19.3], [0.254, 5.925, 19.267], [2.011, 3.48, 17.882], [3.654, 5.919, 21.449], [5.31, 3.475, 17.885], [8.92, 4.507, 21.933], [8.913, 5.881, 23.4], [1.952, 9.979, 19.823], [5.377, 4.664, 19.774], [8.921, 0.629, 23.41], [5.416, 0.63, 23.413], [5.414, 9.76, 21.94], [3.627, 6.08, 19.318], [3.663, 0.667, 21.456], [3.643, 9.987, 17.838], [0.168, 3.392, 21.651], [3.66, 7.17, 23.034], [1.917, 4.509, 21.937], [0.123, 0.806, 19.352], [0.168, 0.669, 21.452], [0.162, 8.643, 21.644], [5.42, 3.072, 23.46], [1.909, 8.322, 23.464], [8.933, 1.794, 18.636], [0.011, 7.524, 18.09], [5.389, 10.018, 19.805], [3.668, 1.922, 23.04], [8.87, 5.195, 19.747], [6.646, 5.039, 17.599], [8.937, 10.017, 19.806], [1.919, 3.071, 23.467], [5.414, 8.319, 23.462], [1.722, 8.649, 16.058], [5.673, 2.019, 19.218], [7.161, 7.172, 23.029], [0.289, 3.966, 14.03], [7.159, 5.918, 21.444], [7.077, 6.644, 16.159], [8.914, 9.76, 21.936], [0.168, 1.92, 23.04], [1.242, 2.492, 16.36], [3.697, 2.126, 17.614], [1.799, 8.579, 18.152], [7.17, 3.393, 21.646], [8.91, 8.322, 23.461], [0.614, 10.352, 17.703], [1.975, 4.68, 19.771], [1.912, 9.76, 21.937], [3.662, 8.642, 21.65], [4.004, 9.958, 14.727], [1.781, 2.011, 19.296], [1.913, 5.88, 23.41], [8.918, 3.072, 23.467], [8.256, 5.058, 15.499], [0.162, 7.174, 23.034], [6.188, 2.814, 16.106], [3.682, 4.706, 17.724], [3.584, 7.615, 15.16], [2.435, 10.971, 15.964], [6.06, 6.333, 12.314], [9.413, 3.12, 16.533], [0.38, 2.002, 10.2], [8.318, 3.093, 13.742], [2.08, 5.586, 15.061], [3.599, 7.471, 17.746], [8.321, 7.888, 15.365], [7.345, 7.527, 18.079], [9.06, 9.216, 17.159], [3.824, 1.809, 11.7], [10.138, 6.618, 14.648], [5.818, 5.776, 14.747], [6.37, 10.228, 15.067]]}, "notes_on_the_results": {"known_limit": "Where our DFT code holds a lanthanide's 4f shell in the core, it uses pslibrary's PAW files with an added f projector. That projector was set by agreement with VASP, so a repeat in VASP isn't wholly independent. "}, "run_times": ["melt and quench of 2 cells with the learned potential PET-MAD, 64 runs (161 atoms): 2,069 to 5,123 s each on 4 vCPUs (AMD EPYC, Intel Xeon).", "r²SCAN relaxation in our DFT code, 127 runs (161 atoms): 134 to 1,292 s each on 16 vCPUs (AMD EPYC, Intel Xeon).", "HSE06 single point in our DFT code, 4 runs (161 atoms): 418 to 782 s each on 16 vCPUs (AMD EPYC, Intel Xeon)."]}